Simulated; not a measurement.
{"series": "Ru(CO)* → Ru* + CO* on Ru(0001)", "what_changes": "the layer that covers the face", "about": "These values are gathered from the members' own records, and the series may have further members that aren't given here. A pair of members is compared in the methods that have both. The methods disagree on it if two put it in opposite orders, each by more than any stated margin, and it's otherwise too close to tell if one is within that margin. Signs are counted likewise. A percentage is null where the mean size is within the margin. Agreement between methods doesn't show that they're right.", "quantities": [{"quantity": "the top above the reactants, in eV", "methods_and_checks": ["Plane-wave PAW DFT. rev-vdW-DF2 made the structures and vibrations, from starts that learned potentials proposed, and r²SCAN+rVV10, optB88-vdW and RPBE are single points on those structures. optB88-vdW is close kin to rev-vdW-DF2, so their agreement shows little. RPBE has no dispersion, so it binds large fragments too weakly, to the slab and to each other. A star marks what is adsorbed. Energies are electronic, with no zero-point energy unless they say so. PET-MAD ran with D3 dispersion. A covered cell keeps its whole layer, and no barrier to getting through that is counted. Against 15 barriers of small molecules on Ru, Rh, Ir and NiAl, derived from measurements (three are those of functionals that match molecular beams, one of them RPBE), the mean absolute error was 0.41 eV (46% of the mean size) in rev-vdW-DF2, 0.50 (55%) in r²SCAN+rVV10, 0.35 (39%) in optB88-vdW and 0.16 (18%) in RPBE. On average rev-vdW-DF2 put the 7 from the gas 0.56 eV (77%) too low, the 5 splittings on the surface 0.29 eV (31%) too low and the 3 recombinations 0.28 eV (22%) too high. In rev-vdW-DF2, 29 differences between them of over 0.2 eV (0.87 on average) were 58% off, and 86% had the right sign. So rev-vdW-DF2 missed our pass mark (0.2 eV and 25%, with differences under 50% off and 85% right in sign). RPBE met it. Trends between faces are barely tested. No measured case had a halogen, a precursor or a large ligand, or was on Mo or a silicide. That check is of clean faces. Among spectators only two values were checked, water's binding among O on Ru and CO's barrier to burning among O on Rh (with 0.44 of a layer, against the measured 0.5), and the mean absolute error was 0.18 eV (20% of the mean size) in rev-vdW-DF2, 0.33 (37%) in r²SCAN+rVV10, 0.18 (21%) in optB88-vdW and 0.27 (30%) in RPBE. These are too few for a pass."], "members": [{"member": "none", "rev-vdW-DF2": 0.27, "r²SCAN+rVV10": 0.27, "optB88-vdW": 0.26, "RPBE": 0.31}, {"member": "CO*, 10 in the cell, or 9.8 a nm²", "note": "On the lowest proposed path DFT couldn't converge this step's saddle, so the barrier is only an estimate, which may be too high or too low. Its own record lists doubts.", "rev-vdW-DF2": 0.12, "r²SCAN+rVV10": 0.2, "optB88-vdW": 0.14, "RPBE": 0.22}], "agreement": {"margin": 0.05, "all methods but RPBE": {"on_each_member's_sign": {"agree": 2, "disagree": 0}, "on_each_pair's_order": {"agree": 1, "disagree": 0}}, "all methods": {"on_each_member's_sign": {"agree": 2, "disagree": 0}, "on_each_pair's_order": {"agree": 1, "disagree": 0}}, "r²SCAN+rVV10 against rev-vdW-DF2": {"on_each_member's_sign": {"agree": 2, "disagree": 0}, "on_each_pair's_order": {"agree": 1, "disagree": 0}, "mean_difference": 0.04, "mean_absolute_difference_as_percent_of_the_mean_size": 20.5, "mean_absolute_difference_in_changes_between_members_as_percent_of_their_mean_size": 53.3}, "optB88-vdW against rev-vdW-DF2": {"on_each_member's_sign": {"agree": 2, "disagree": 0}, "on_each_pair's_order": {"agree": 1, "disagree": 0}, "mean_difference": 0.005, "mean_absolute_difference_as_percent_of_the_mean_size": 7.7, "mean_absolute_difference_in_changes_between_members_as_percent_of_their_mean_size": 20.0}, "RPBE against rev-vdW-DF2": {"on_each_member's_sign": {"agree": 2, "disagree": 0}, "on_each_pair's_order": {"agree": 1, "disagree": 0}, "mean_difference": 0.07, "mean_absolute_difference_as_percent_of_the_mean_size": 35.9, "mean_absolute_difference_in_changes_between_members_as_percent_of_their_mean_size": 40.0}}}]}